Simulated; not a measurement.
{"formula": "BN", "space_group": "F-43m", "property": "the optical frequencies, with the atoms that move in each", "method": {"name": "lattice dynamics at Γ, starting from the crystal as relaxed in r²SCAN+rVV10", "program": "our DFT code", "run_in": "r²SCAN+rVV10", "as_run": ["Our DFT code calculated the vibrations at Γ from displacements in r²SCAN+rVV10, for the relaxed crystal."], "in_general": "The harmonic frequencies at the zone centre of the primitive cell are calculated in the ground state's own method and magnetic order, for a metal or an insulator. They leave out the longitudinal shift, anharmonicity and the rest of the zone, so they can't show that a crystal is stable. Against 15 or more crystals' measurements, r²SCAN's and HSE06's highest frequency was typically 2 or 3% off, more if soft. Our DFT code gives the force constants, or VASP the forces on displaced atoms, from which our own scripts take them. The scripts impose the crystal's symmetry and the acoustic sum rule, and find the modes."}, "notes": ["Our DFT code calculated the vibrations at Γ from displacements in r²SCAN+rVV10, for the relaxed crystal."], "values": {"lowest_optical_vibration_at_Γ_in_cm⁻¹": 1047, "highest_vibration_at_Γ_without_the_longitudinal_shift_in_cm⁻¹": 1047}, "structure": {"cell": {"a": 3.607}, "sites": [["B", "4a", 0, 0, 0], ["N", "4c", 0.25, 0.25, 0.25]], "relaxed_in": "r²SCAN+rVV10", "starting_structure": "a measured one from the Crystallography Open Database"}, "notes_on_the_results": {"notes": ["Optical vibrations at Γ in cm⁻¹: 1047 (×3). Its kinetic energy is 56% B and 44% N. In a polar crystal these are the transverse frequencies.", "Each element's frequency in cm⁻¹, if one of its atoms moved in every primitive cell, all in step, with the other atoms held, as a root mean square over sites and directions: B 787 and N 691. That leaves out the forces between an atom and its own copies, the nearest 2.6 Å away, so an atom that moved alone could be far faster. The root mean square of all the frequencies at Γ, with the three acoustic ones as zero, is 740 cm⁻¹."]}, "run_times": {"this_calculation": ["Our DFT code, r²SCAN+rVV10 finite-difference Γ-point phonons with their ground state (2 atoms, 9×9×9 k-mesh): 14 s on 4 vCPUs (Intel Xeon)."]}}